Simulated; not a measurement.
{"formula": "Sr2RhAs", "space_group": "Amm2", "property": "electric field gradients and quadrupole couplings", "method": {"name": "r²SCAN+rVV10", "program": "dft", "known_error": "In our tests on 74 crystals, 83 quadrupole couplings of various elements lay typically 10% from the measured ones, and within 25% four times in five, though small ones can be far off."}, "notes": ["The gradients are for atoms at rest. Vzz is the tensor's principal value of largest size. A coupling is the size of eQVzz/h, for the isotope's tabulated quadrupole moment Q (Stone, IAEA, INDC(NDS)-0833, 2021). A site's number counts its element's sites in the structure's order."], "caution": "Some of these results are doubtful; see the notes after them.", "values": {"sites": {"Sr1": {"Vzz_1e21_V_per_m2": 1.76, "asymmetry": 0.44, "isotope": "87Sr", "quadrupole_coupling_size_MHz": 13.0, "highest_NQR_line_MHz": 2.13}, "Sr2": {"Vzz_1e21_V_per_m2": 4.06, "asymmetry": 0.93, "isotope": "87Sr", "quadrupole_coupling_size_MHz": 30.0, "highest_NQR_line_MHz": 4.62}, "Rh": {"Vzz_1e21_V_per_m2": -15.8, "asymmetry": 0.03}, "As": {"Vzz_1e21_V_per_m2": -3.43, "asymmetry": 0.57, "Vzz_axis": "along b", "isotope": "75As", "quadrupole_coupling_size_MHz": 25.8, "highest_NQR_line_MHz": 13.6}}}, "structure": {"cell": {"a": 4.561, "b": 4.62, "c": 10.203}, "sites": [["Sr", "2a", 0, 0, 0], ["Sr", "2b", 0.5, 0, 0.2903], ["Rh", "2a", 0, 0, 0.691], ["As", "2b", 0.5, 0, 0.5976]], "relaxed_in": "r²SCAN+rVV10", "starting_structure": "a calculated one from the Alexandria database"}, "ground_state": {"method": "r²SCAN+rVV10", "program": "dft", "energy_above_hull_meV_per_atom": 132, "magnetic_order": "none"}, "notes_on_the_results": {"notes": ["By Löwdin's projections, As's p orbital along the axis of Vzz holds 1.35 electrons, and the two across it 1.25 each on average. These counts move charge from anions to cations, so they compare only between sites with like neighbours, and to about 0.03 electron. In our tests an imbalance of under 0.2 electron followed the gradient poorly.", "At Sr1, Sr2 and Rh, a coarser mesh of k-points may change the gradient by up to a quarter, or by 0.04 × 10²¹ V/m² where it is small.", "Where the asymmetry is near 1, Vzz's sign and axis say little."]}, "run_times": {"this_property": ["r²SCAN+rVV10 single point with electric field gradients, 2 runs (4 atoms): 29 s (9,216 k-points) and 30 s (3,456 k-points) on 16 vCPUs.", "r²SCAN+rVV10 single point (4 atoms, 2,000 k-points): 14 s on 16 vCPUs (AMD EPYC).", "Together these used 19 vCPU-minutes."]}}